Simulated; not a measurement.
{"formula": "Sc3Mg2Ru", "space_group": "Cmmm", "property": "electric field gradients and quadrupole couplings", "method": {"name": "r²SCAN", "program": "dft", "known_error": "In our tests on 74 crystals, 83 quadrupole couplings of various elements lay typically 10% from the measured ones, and within 25% four times in five, though small ones can be far off."}, "notes": ["The gradients are for atoms at rest. Vzz is the tensor's principal value of largest size. A coupling is the size of eQVzz/h, for the isotope's tabulated quadrupole moment Q (Stone, IAEA, INDC(NDS)-0833, 2021). A site's number counts its element's sites in the structure's order."], "caution": "Some of these results are doubtful; see the notes after them.", "values": {"sites": {"Sc1": {"Vzz_1e21_V_per_m2": 1.88, "asymmetry": 0.73, "Vzz_axis": "along a", "isotope": "45Sc", "quadrupole_coupling_size_MHz": 9.98, "highest_NQR_line_MHz": 2.02}, "Sc2": {"Vzz_1e21_V_per_m2": 1.5, "asymmetry": 0.61, "Vzz_axis": "at 85° to its shortest bond (to Ru)", "isotope": "45Sc", "quadrupole_coupling_size_MHz": 8.0, "highest_NQR_line_MHz": 1.65}, "Mg1": {"Vzz_1e21_V_per_m2": -1.04, "asymmetry": 0.32, "isotope": "25Mg", "quadrupole_coupling_size_MHz": 5.01, "highest_NQR_line_MHz": 1.47}, "Mg2": {"Vzz_1e21_V_per_m2": 0.66, "asymmetry": 0.22, "isotope": "25Mg", "quadrupole_coupling_size_MHz": 3.16, "highest_NQR_line_MHz": 0.937}, "Mg3": {"Vzz_1e21_V_per_m2": 0.03}, "Ru": {"Vzz_1e21_V_per_m2": 2.96, "asymmetry": 0.83, "isotope": "101Ru", "quadrupole_coupling_size_MHz": 33.0, "highest_NQR_line_MHz": 8.97}}}, "structure": {"cell": {"a": 4.727, "b": 14.004, "c": 7.557}, "sites": [["Sc", "4k", 0, 0, 0.2855], ["Sc", "8n", 0, 0.3248, 0.2952], ["Mg", "2b", 0.5, 0, 0], ["Mg", "2c", 0.5, 0, 0.5], ["Mg", "4i", 0, 0.1658, 0], ["Ru", "4j", 0, 0.1623, 0.5]], "relaxed_in": "r²SCAN", "starting_structure": "a calculated one from the Alexandria database"}, "ground_state": {"method": "r²SCAN", "program": "dft", "energy_above_hull_meV_per_atom": 10, "magnetic_order": "none"}, "notes_on_the_results": {"notes": ["At Mg1, Mg2, Mg3 and Ru, a coarser mesh of k-points may change the gradient by up to a quarter, or by 0.04 × 10²¹ V/m² where it is small.", "At Mg3 the asymmetry comes out as 0.72, and 25Mg's coupling and highest NQR line as 0.163 and 0.045 MHz. Only Vzz is given as a value, and it shows only that the gradient is near zero, since in a metal so small a one may be mostly the k-mesh's noise.", "Where the asymmetry is near 1, Vzz's sign and axis say little.", "The remaining notes are on the crystal's structure and ground state.", "Another structure of this formula, one from Alexandria in space group P4/mmm, lies 9 meV per atom below the crystal."]}, "run_times": {"this_property": ["r²SCAN single point with electric field gradients, 2 runs (12 atoms): 11 s (384 k-points) and 13 s (750 k-points) on 16 vCPUs (AMD EPYC)."]}}